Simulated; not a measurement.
{"formula": "TiTa", "space_group": "P4/mmm", "property": "Bader charges", "method": {"name": "r²SCAN, with Bader's analysis of the density", "program": "our DFT code", "known_error": "In our tests on over 100 crystals, our DFT code's and VASP's mean charges of an element differed by 0.01 e in the median, and by about 0.3 e at most, in perchlorates, where our DFT code's match a calculation with all the electrons."}, "notes": ["Sites are numbered by element in the order of the structure's list, and are given only where an element's atoms differ by 0.05 e or more.", "A Bader charge is not an oxidation state: in a salt it's usually smaller, and in an alloy it also counts how the atoms share the space.", "Our own script averages the atoms' charges, and gives any maximum of the density on a bond between two like atoms of a non-metal or metalloid to those atoms.", "Electrons between the atoms, as in an electride, count as an atom's unless the density has a maximum there.", "The values leave out spin–orbit coupling.", "The remaining notes are on the crystal's structure and ground state.", "r²SCAN can give a metal moments that are too large, or that the real one lacks, and can choose the wrong order."], "caution": "The crystal's structure or ground state is in some doubt; see the notes after the results.", "values": {"mean_charges_e": {"Ti": 0.71, "Ta": -0.71}, "charges_of_unlike_sites_e": {"Ti1": 0.65, "Ti2": 0.76, "Ta1": -0.59, "Ta2": -0.82}, "mean_basin_volumes_Å3": {"Ti": 13.5, "Ta": 21.9}}, "structure": {"cell": {"a": 4.653, "c": 6.537}, "sites": [["Ti", "2e", 0, 0.5, 0.5], ["Ti", "2g", 0, 0, 0.2399], ["Ta", "2f", 0, 0.5, 0], ["Ta", "2h", 0.5, 0.5, 0.2498]], "relaxed_in": "r²SCAN", "starting_structure": "a calculated one from the Open Quantum Materials Database"}, "ground_state": {"method": "r²SCAN", "program": "our DFT code", "energy_above_hull_meV_per_atom": 79, "magnetic_order": "antiferromagnetic"}, "notes_on_the_results": {"notes": ["The remaining notes are on the crystal's structure and ground state.", "Another structure of this formula, one from OQMD in space group P2_1/m, lies 22 meV per atom below the crystal."]}, "run_times": {"this_property": ["Our DFT code, r²SCAN single point with Bader charges (16 atoms, 324 k-points, spin-polarised): 29 s on 16 vCPUs (AMD EPYC)."]}}